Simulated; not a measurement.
{"formula": "Fe2CrAl", "space_group": "P4/mmm", "property": "electric field gradients and quadrupole couplings", "method": {"name": "r²SCAN", "program": "dft", "known_error": "In our tests on 74 crystals, none a known magnet or with a U, 83 quadrupole couplings lay typically 10% from the measured ones, but small ones can be far off, and in four salts with nearly degenerate d orbitals Fe's Mössbauer splittings were mostly 1.6 to 3 times too large."}, "notes": ["The gradients are for atoms at rest. Vzz is the tensor's principal value of largest size. A coupling is the size of eQVzz/h, for the isotope's tabulated quadrupole moment Q (Stone, IAEA, INDC(NDS)-0833, 2021).", "The gradients are those of the magnetic state, whose order, uneven filling of the orbitals or slight distortion can give a site a gradient or an asymmetry that the structure's symmetry forbids. Where it makes a site's atoms differ, the largest is given. An NQR line leaves out the hyperfine field of that order, which would split it.", "The remaining notes are on the crystal's structure and ground state.", "r²SCAN puts the magnetic metals Cr, Fe and Co too low in energy beside many of their compounds, so one that has been made can seem unstable, most of all where that element is among its competing phases.", "r²SCAN can give a metal moments that are too large, or that the real one lacks, and can choose the wrong order."], "caution": "Some of these results are doubtful; see the notes after them.", "values": {"sites": {"Fe": {"Vzz_1e21_V_per_m2": -0.4, "asymmetry": 0.0}, "Cr": {"Vzz_1e21_V_per_m2": 1.94, "asymmetry": 0.0, "isotope": "53Cr", "quadrupole_coupling_size_MHz": 7.04, "highest_NQR_line_MHz": 3.52}, "Al": {"Vzz_1e21_V_per_m2": -1.08, "asymmetry": 0.0, "Vzz_axis": "along c", "isotope": "27Al", "quadrupole_coupling_size_MHz": 3.85, "highest_NQR_line_MHz": 1.15}}}, "structure": {"cell": {"a": 2.891, "c": 5.744}, "sites": [["Fe", "2g", 0, 0, 0.234], ["Cr", "1c", 0.5, 0.5, 0], ["Al", "1d", 0.5, 0.5, 0.5]], "relaxed_in": "r²SCAN", "starting_structure": "a calculated one from the Materials Project"}, "ground_state": {"method": "r²SCAN", "program": "dft", "energy_above_hull_meV_per_atom": 221, "magnetic_order": "antiferromagnetic", "kind_of_order_is_decided_in_this_method": false}, "notes_on_the_results": {"notes": ["By Löwdin's projections, Al's p orbital along the axis of Vzz holds 0.99 electrons, and the two across it 0.83 each on average. These counts move charge from anions to cations, so they compare only between sites with like neighbours, and to about 0.03 electron. In our tests an imbalance of under 0.2 electron followed the gradient poorly.", "At Fe and Cr, a coarser mesh of k-points may change the gradient by up to a quarter, or by 0.04 × 10²¹ V/m² where it is small.", "The remaining notes are on the crystal's structure and ground state.", "Another structure of this formula, one from the Materials Project in space group Fm-3m, lies 43 meV per atom below the crystal.", "The magnetic order is undecided, since the lowest states are too close to rank with confidence."]}, "run_times": {"this_property": ["r²SCAN single point with electric field gradients, 2 runs (8 atoms, spin-polarised): 18 s (1,936 k-points) and 85 s (3,920 k-points) on 16 vCPUs.", "r²SCAN single point (8 atoms, 2,304 k-points, spin-polarised): 28 s on 16 vCPUs (AMD EPYC).", "Together these used 35 vCPU-minutes."]}}